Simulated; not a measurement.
{"formula": "CsRb2Cd2Cl7", "space_group": "I4/mmm", "property": "relaxed structure and formation energy", "method": {"name": "r²SCAN+rVV10", "program": "dft"}, "notes": ["A learned potential took the relaxation's first steps, and DFT finished it. No distortion of lower symmetry was looked for, except any that an order of spins or orbitals brings, so the crystal may be unstable against one.", "The hull is built from a list of measured and predicted phases of these elements, in the same method. Most of those were relaxed by a learned potential and then loosely by DFT, which in a few left the potential's cell as it was.", "A label such as Cl1 counts that element's sites, in the structure's order.", "The formation energy is relative to bcc Cs, bcc Rb, hcp Cd and Cl₂ molecules.", "Our list of phases has no other structure of this formula, so none was compared.", "The gap of a halide in r²SCAN+rVV10 is typically 25 to 35% too narrow, by our tests."], "values": {"formation_energy_eV_per_atom": -1.917, "energy_above_hull_meV_per_atom": 7, "cohesive_energy_eV_per_atom": 3.11, "band_gap_eV": 3.19, "gap_is_direct": false, "least_direct_gap_eV": 3.65, "density_g_per_cm3": 3.61, "volume_Å3_per_atom": 29.77, "magnetic_order": "none", "dimensions_of_bonding": 3, "is_polar": false, "nearest_neighbours_Å": {"Cd–Cl": 2.56, "Rb–Cl": 3.21, "Cs–Cl": 3.65}, "neighbours": {"Cs": "12 Cl (8 at 3.65 and 4 at 3.68 Å) [CsCl₁₂ cuboctahedron]", "Rb": "9 Cl (1 at 3.21, 4 at 3.41 and 4 at 3.70 Å)", "Cd": "6 Cl (1 at 2.56, 4 at 2.60 and 1 at 2.65 Å) [CdCl₆ octahedron]", "Cl1": "2 Cd at 2.65 Å (180° apart) and 4 Cs at 3.68 Å", "Cl2": "1 Cd at 2.56 Å and 5 Rb (1 at 3.21 and 4 at 3.70 Å)", "Cl3": "2 Cd at 2.60 Å (176° apart), 2 Rb at 3.41 Å and 2 Cs at 3.65 Å"}, "lowest_mixture_of_other_formulas": [{"formula": "CsCdCl3", "space_group": "P6_3/mmc", "share_of_atoms": 0.417, "formation_energy_eV_per_atom": -1.864, "structure_is_from": "the Materials Project"}, {"formula": "Rb4CdCl6", "space_group": "R-3c", "share_of_atoms": 0.306, "formation_energy_eV_per_atom": -2.092, "structure_is_from": "the Materials Project"}, {"formula": "RbCdCl3", "space_group": "Pnma", "share_of_atoms": 0.278, "formation_energy_eV_per_atom": -1.829, "structure_is_from": "the Materials Project"}], "energy_above_that_mixture_meV_per_atom": 7}, "structure": {"cell": {"a": 5.201, "c": 26.413}, "sites": [["Cs", "2a", 0, 0, 0], ["Rb", "4e", 0, 0, 0.1809], ["Cd", "4e", 0, 0, 0.3996], ["Cl", "2b", 0, 0, 0.5], ["Cl", "4e", 0, 0, 0.3026], ["Cl", "8g", 0, 0.5, 0.0972]], "relaxed_in": "r²SCAN+rVV10", "before_relaxation": {"source": "a calculated one from the Alexandria database", "space_group": "I4/mmm", "cell": {"a": 5.322, "c": 26.847}, "sites": [["Cs", "2a", 0, 0, 0], ["Rb", "4e", 0, 0, 0.1812], ["Cd", "4e", 0, 0, 0.3997], ["Cl", "2b", 0, 0, 0.5], ["Cl", "4e", 0, 0, 0.3037], ["Cl", "8g", 0, 0.5, 0.0976]]}}, "notes_on_the_results": {"notes": ["Through its 6 Cl, Cd shares corners with 5 Cd (Cd–Cl–Cd 176 to 180°). That count leaves out Cs and Rb.", "No moments survive from a start with parallel spins.", "The band gap is indirect, from the zone-boundary point k = (0.5, 0.5, 0.5) to Γ. The least direct gap lies at Γ. Here k is in the reciprocal axes of the conventional cell."], "on_the_method": {"known_error": "On compounds with a large volume per atom in our tests, it missed measured formation enthalpies by 0.06 eV per atom and volumes by 1.7% on average. Its competing phases and elements may have used any of our builds. Put on one zero, their energies agreed within 0.13 meV per atom in nine of ten, but about one magnetic run in fifty ended in another state."}}, "run_times": {"relaxation_and_ground_state": ["The learned potential PET-MAD, first guess at the structure, which DFT may not use (12 atoms): 20 s on 4 vCPUs (Intel Xeon).", "r²SCAN+rVV10 single point, 2 runs (12 atoms): 18 s (25 k-points, spin-polarised) and 22 s (100 k-points) on 4 vCPUs (Intel Xeon).", "r²SCAN+rVV10 relaxation (12 atoms, 25 k-points, 6 steps): 23 s on 4 vCPUs (Intel Xeon).", "r²SCAN+rVV10 single point with band energies, 2 runs (12 atoms, 25 k-points): 8 s (bands at 11 k-points) and 12 s (bands at 31 k-points) on 4 vCPUs (Intel Xeon).", "Together these used 6.9 vCPU-minutes."]}}